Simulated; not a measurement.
{"formula": "La2RuAgIn", "space_group": "P2_1/m", "property": "Bader charges", "method": {"name": "r²SCAN, with Bader's analysis of the density", "program": "our DFT code", "known_error": "In our tests on over 100 crystals, our DFT code's and VASP's mean charges of an element differed by 0.01 e in the median, and by about 0.3 e at most, in perchlorates, where our DFT code's match a calculation with all the electrons."}, "notes": ["A Bader charge is not an oxidation state: in a salt it's usually smaller, and in an alloy it also counts how the atoms share the space.", "Our own script averages the atoms' charges, and gives any maximum of the density on a bond between two like atoms of a non-metal or metalloid to those atoms.", "Electrons between the atoms, as in an electride, count as an atom's unless the density has a maximum there."], "values": {"mean_charges_e": {"La": 1.25, "Ru": -1.3, "Ag": -1.03, "In": -0.18}, "mean_basin_volumes_Å3": {"La": 25.0, "Ru": 24.4, "Ag": 30.6, "In": 26.0}}, "structure": {"cell": {"a": 7.954, "b": 4.176, "c": 8.378, "beta": 109.69}, "sites": [["La", "2e", 0.0345, 0.25, 0.2384], ["La", "2e", 0.6523, 0.25, 0.382], ["Ru", "2e", 0.1127, 0.25, 0.6301], ["Ag", "2e", 0.6702, 0.25, 0.8082], ["In", "2e", 0.3397, 0.25, 0.9555]], "relaxed_in": "r²SCAN", "starting_structure": "a calculated one from the Alexandria database"}, "ground_state": {"method": "r²SCAN", "program": "our DFT code", "energy_above_hull_meV_per_atom": 44, "magnetic_order": "none"}, "run_times": {"this_property": ["Our DFT code, r²SCAN single point with Bader charges (10 atoms, 360 k-points): 23 s on 16 vCPUs (AMD EPYC)."]}}